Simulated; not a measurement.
{"material": "monolayer ZrSe₃ on V(110)", "family": "contacts to monolayer semiconductors", "design": {"channel": "ZrSe3", "contact": "V", "face": null}, "system": "monolayer ZrSe₃ on V(110)", "channel": "ZrSe₃", "contact": "V", "contact_structure": "bcc", "contact_face": "(110)", "method": "One unstrained sheet on a slab of the contact, relaxed in r²SCAN+rVV10 by our DFT code, with 0.1 eV of Gaussian smearing, from a structure that the learned potential PET-MAD had chosen and relaxed. The free sheet's HSE06 band edges, with spin–orbit shifts from r²SCAN in VASP, are placed by the electrostatic potential at the sheet's innermost atoms. The values are the cells' weighted mean.", "check_against_measurements": {"summary": "Against published spectra of 18 monolayers on clean conductors (such as those of Bruix et al.), hole barriers were 0.20 eV off (root mean square, and 0.64 at worst), and the change from one channel to another 0.13 eV off, while three monolayer transistors' electron barriers (Xing et al. and Liu et al.) were 0.16 to 0.63 eV under the calculated ones. The change from one contact to another is much less sure: in those spectra it was 0.23 eV off, no better than predicting no change (0.20), and in devices, mostly of thicker flakes that were calculated as one sheet, it was 0.34 eV off against 0.42, a gain that rests on one laboratory's series, with only 5 of 14 large calculated changes measured at half their size or more. One more measured contact gave no result, as its relaxation didn't settle. A later comparison, with one spectrum each of MoSSe, WSSe, PtTe₂, phosphorene, arsenene and PbI₂ (such as that of Sakano et al.), was worse: their hole barriers were 0.38 eV off (0.73 for phosphorene), and a change of channel 0.41 eV, against 0.73 for predicting none. Beyond those, only the dichalcogenides of Mo and W, PtSe₂, InSe and GaSe were compared. The other properties, the metallic compounds and most of the other contacts weren't.", "properties": {"electron barrier": {"bar": "missed, with an error of 0.23 eV in a change of contact in spectra, against 0.20 for predicting no change, though it met the bar in devices and, over all the spectra, for a change of channel", "least_change_taken_as_resolved": "0.45 eV"}, "hole barrier": {"bar": "missed, with an error of 0.23 eV in a change of contact in spectra, against 0.20 for predicting no change, though it met the bar in devices and, over all the spectra, for a change of channel", "least_change_taken_as_resolved": "0.45 eV"}}, "failed": {"a barrier's change between two contacts, against spectra": "an error in a change of 0.23 eV, against a bar of 0.40 and 0.20 for predicting no change, though it beat that against devices"}}, "limits": "This is an ideal, clean and static contact to an undoped sheet, unlike a metal that is evaporated straight onto one. The free sheet's edges are moved rigidly, which leaves out the contact's screening of the gap and the mixing of their states. Barriers read from transistors can be far lower. Only pure Fe, Co and Ni have spin, and no charge density wave is looked for, though a contact's free top layer can relax into one. The sheet can shift one thin slab's work function by up to about 0.3 eV.", "caution": "Some of these results are doubtful; see the notes after them.", "definitions": "The electron barrier is the sheet's conduction edge less the Fermi level, and the hole barrier the Fermi level less its valence edge. The spacing is between the two facing planes of atoms. The work of separation parts the two without letting either relax.", "free_sheet": {"structure": "ZrSe₃ type", "lattice_A": [3.761, 5.448], "ionisation_energy_eV": 5.752, "electron_affinity_eV": 4.528}, "values": {"electron_barrier_eV": 0.09, "hole_barrier_eV": 1.134, "work_function_of_slab_underside_eV": 4.931, "vacuum_level_change_on_adding_sheet_eV": 0.411, "rigid_work_of_separation_J_per_m2": 4.93, "spacing_between_outer_planes_A": 1.942}, "cells": [{"contact_thickness": "5 planes", "contact_strains": [0.0314, -0.0232], "area_A2": 81.97, "weight": 0.5, "values": {"electron_barrier_eV": 0.091, "hole_barrier_eV": 1.133, "work_function_of_slab_underside_eV": 4.936, "vacuum_level_change_on_adding_sheet_eV": 0.404, "rigid_work_of_separation_J_per_m2": 4.961, "spacing_between_outer_planes_A": 1.933}, "largest_force_eV_per_A": 0.022, "structure_from_learned_potential": {"cell_A": [[3.761, 5.448, 0.0], [-11.283, 5.448, 0.0], [0.0, 0.0, 30.874]], "symbols": ["Zr", "Zr", "Se", "Se", "Se", "Se", "Se", "Se", "Zr", "Zr", "Se", "Se", "Se", "Se", "Se", "Se", "Zr", "Zr", "Se", "Se", "Se", "Se", "Se", "Se", "Zr", "Zr", "Se", "Se", "Se", "Se", "Se", "Se", "V", "V", "V", "V", "V", "V", "V", "V", "V", "V", "V", "V", "V", "V", "V", "V", "V", "V", "V", "V", "V", "V", "V", "V", "V", "V", "V", "V", "V", "V", "V", "V", "V", "V", "V", "V", "V", "V", "V", "V", "V", "V", "V", "V", "V", "V", "V", "V", "V", "V", "V", "V", "V", "V", "V", "V", "V", "V", "V", "V", "V", "V", "V", "V", "V"], "positions_A": [[-10.817, 12.771, 22.326], [-8.951, 15.51, 19.478], [-12.497, 13.618, 17.126], [-8.891, 13.938, 23.874], [-10.554, 16.11, 17.461], [-8.988, 17.048, 23.859], [-10.907, 15.474, 21.273], [-8.89, 18.159, 20.227], [-7.004, 12.779, 22.176], [-5.28, 15.716, 19.216], [-7.372, 14.899, 17.458], [-5.114, 13.934, 23.773], [-5.459, 17.396, 17.126], [-5.11, 17.017, 23.82], [-6.994, 15.529, 21.278], [-5.211, 18.302, 20.23], [-3.346, 7.323, 22.165], [-1.34, 9.854, 19.211], [-4.442, 7.993, 17.095], [-1.484, 8.521, 23.822], [-3.068, 10.992, 17.447], [-1.472, 11.617, 23.754], [-3.353, 10.002, 20.986], [-1.403, 12.71, 20.101], [-3.298, 12.781, 22.042], [-1.43, 15.487, 18.931], [-3.584, 14.568, 17.442], [-1.459, 13.994, 23.7], [-2.225, 17.556, 17.112], [-1.362, 17.007, 23.703], [-3.26, 15.561, 20.989], [-1.436, 18.304, 20.107], [-0.054, -0.028, 15.502], [0.512, 2.518, 15.377], [-2.051, 2.212, 15.143], [1.11, 5.01, 15.335], [-1.445, 4.608, 15.487], [-4.001, 4.207, 15.339], [-6.604, 3.804, 15.501], [-0.843, 7.013, 15.142], [-3.399, 6.7, 15.371], [-5.957, 6.36, 15.3], [-8.567, 5.79, 15.288], [-5.613, 8.887, 15.283], [-8.216, 8.312, 15.298], [-6.51, 9.849, 13.241], [-9.692, 6.915, 13.241], [-1.013, 1.048, 13.241], [2.17, 3.981, 13.241], [-0.434, 3.562, 13.241], [-3.038, 3.143, 13.241], [-5.642, 2.724, 13.241], [0.145, 6.077, 13.241], [-2.459, 5.658, 13.241], [-5.063, 5.239, 13.241], [-7.667, 4.82, 13.241], [-4.484, 7.753, 13.241], [-7.088, 7.334, 13.241], [-5.497, 8.801, 11.126], [-8.679, 5.867, 11.126], [0.0, 0.0, 11.126], [-8.101, 8.382, 11.126], [0.579, 2.515, 11.126], [-2.025, 2.096, 11.126], [-0.868, 7.125, 11.126], [1.157, 5.029, 11.126], [-1.447, 4.61, 11.126], [-4.05, 4.191, 11.126], [-6.654, 3.772, 11.126], [-3.472, 6.706, 11.126], [-6.076, 6.286, 11.126], [-4.484, 7.753, 8.967], [-7.667, 4.82, 8.967], [-6.51, 9.849, 8.967], [-7.088, 7.334, 8.967], [-9.692, 6.915, 8.967], [-1.013, 1.048, 8.967], [0.145, 6.077, 8.967], [2.17, 3.981, 8.967], [-0.434, 3.562, 8.967], [-3.038, 3.143, 8.967], [-5.642, 2.724, 8.967], [-2.459, 5.658, 8.967], [-5.063, 5.239, 8.967], [-3.472, 6.706, 7.0], [-6.654, 3.772, 7.0], [-5.497, 8.801, 7.0], [-6.076, 6.286, 7.0], [-8.679, 5.867, 7.0], [0.0, 0.0, 7.0], [1.157, 5.029, 7.0], [-8.101, 8.382, 7.0], [0.579, 2.515, 7.0], [-2.025, 2.096, 7.0], [-0.868, 7.125, 7.0], [-1.447, 4.61, 7.0], [-4.05, 4.191, 7.0]]}, "structure_after_dft": {"cell_A": [[3.761, 5.448, 0.0], [-11.283, 5.448, 0.0], [0.0, 0.0, 30.874]], "symbols": ["Zr", "Zr", "Se", "Se", "Se", "Se", "Se", "Se", "Zr", "Zr", "Se", "Se", "Se", "Se", "Se", "Se", "Zr", "Zr", "Se", "Se", "Se", "Se", "Se", "Se", "Zr", "Zr", "Se", "Se", "Se", "Se", "Se", "Se", "V", "V", "V", "V", "V", "V", "V", "V", "V", "V", "V", "V", "V", "V", "V", "V", "V", "V", "V", "V", "V", "V", "V", "V", "V", "V", "V", "V", "V", "V", "V", "V", "V", "V", "V", "V", "V", "V", "V", "V", "V", "V", "V", "V", "V", "V", "V", "V", "V", "V", "V", "V", "V", "V", "V", "V", "V", "V", "V", "V", "V", "V", "V", "V", "V"], "positions_A": [[-10.847, 12.811, 22.27], [-8.964, 15.525, 19.474], [-12.495, 13.647, 17.098], [-8.925, 14.08, 23.727], [-10.548, 16.093, 17.41], [-9.009, 16.994, 23.729], [-10.959, 15.486, 21.186], [-8.93, 18.186, 20.156], [-7.036, 12.838, 22.131], [-5.18, 15.668, 19.183], [-7.388, 14.933, 17.41], [-5.15, 14.079, 23.647], [-5.445, 17.379, 17.097], [-5.134, 16.998, 23.696], [-6.973, 15.582, 21.187], [-5.242, 18.322, 20.153], [-3.375, 7.337, 22.131], [-1.465, 9.925, 19.178], [-4.42, 7.96, 17.057], [-1.515, 8.626, 23.694], [-3.115, 11.03, 17.366], [-1.501, 11.548, 23.647], [-3.419, 10.024, 20.937], [-1.448, 12.723, 20.043], [-3.326, 12.813, 22.042], [-1.443, 15.508, 18.809], [-3.543, 14.546, 17.368], [-1.478, 14.082, 23.607], [-2.236, 17.612, 17.061], [-1.41, 16.992, 23.608], [-3.226, 15.594, 20.939], [-1.443, 18.34, 20.044], [-0.053, -0.033, 15.411], [0.498, 2.563, 15.339], [-2.04, 2.188, 15.11], [1.143, 5.01, 15.307], [-1.446, 4.613, 15.473], [-4.035, 4.216, 15.308], [-6.602, 3.809, 15.409], [-0.855, 7.039, 15.113], [-3.392, 6.663, 15.336], [-5.908, 6.359, 15.268], [-8.577, 5.765, 15.278], [-5.603, 8.908, 15.276], [-8.269, 8.313, 15.272], [-6.51, 9.849, 13.219], [-9.692, 6.915, 13.219], [-1.013, 1.048, 13.219], [2.17, 3.981, 13.219], [-0.434, 3.562, 13.219], [-3.038, 3.143, 13.219], [-5.642, 2.724, 13.219], [0.145, 6.077, 13.219], [-2.459, 5.658, 13.219], [-5.063, 5.239, 13.219], [-7.667, 4.82, 13.219], [-4.484, 7.753, 13.219], [-7.088, 7.334, 13.219], [-5.497, 8.801, 11.162], [-8.679, 5.867, 11.162], [0.0, 0.0, 11.162], [-8.101, 8.382, 11.162], [0.579, 2.515, 11.162], [-2.025, 2.096, 11.162], [-0.868, 7.125, 11.162], [1.157, 5.029, 11.162], [-1.447, 4.61, 11.162], [-4.05, 4.191, 11.162], [-6.654, 3.772, 11.162], [-3.472, 6.706, 11.162], [-6.076, 6.286, 11.162], [-4.484, 7.753, 9.064], [-7.667, 4.82, 9.064], [-6.51, 9.849, 9.064], [-7.088, 7.334, 9.064], [-9.692, 6.915, 9.064], [-1.013, 1.048, 9.064], [0.145, 6.077, 9.064], [2.17, 3.981, 9.064], [-0.434, 3.562, 9.064], [-3.038, 3.143, 9.064], [-5.642, 2.724, 9.064], [-2.459, 5.658, 9.064], [-5.063, 5.239, 9.064], [-3.472, 6.706, 7.102], [-6.654, 3.772, 7.102], [-5.497, 8.801, 7.102], [-6.076, 6.286, 7.102], [-8.679, 5.867, 7.102], [0.0, 0.0, 7.102], [1.157, 5.029, 7.102], [-8.101, 8.382, 7.102], [0.579, 2.515, 7.102], [-2.025, 2.096, 7.102], [-0.868, 7.125, 7.102], [-1.447, 4.61, 7.102], [-4.05, 4.191, 7.102]]}}, {"contact_thickness": "6 planes", "contact_strains": [0.0314, -0.0232], "area_A2": 81.97, "weight": 0.5, "values": {"electron_barrier_eV": 0.088, "hole_barrier_eV": 1.135, "work_function_of_slab_underside_eV": 4.925, "vacuum_level_change_on_adding_sheet_eV": 0.417, "rigid_work_of_separation_J_per_m2": 4.898, "spacing_between_outer_planes_A": 1.95}, "largest_force_eV_per_A": 0.028, "structure_from_learned_potential": {"cell_A": [[3.761, 5.448, 0.0], [-11.283, 5.448, 0.0], [0.0, 0.0, 32.947]], "symbols": ["Zr", "Zr", "Se", "Se", "Se", "Se", "Se", "Se", "Zr", "Zr", "Se", "Se", "Se", "Se", "Se", "Se", "Zr", "Zr", "Se", "Se", "Se", "Se", "Se", "Se", "Zr", "Zr", "Se", "Se", "Se", "Se", "Se", "Se", "V", "V", "V", "V", "V", "V", "V", "V", "V", "V", "V", "V", "V", "V", "V", "V", "V", "V", "V", "V", "V", "V", "V", "V", "V", "V", "V", "V", "V", "V", "V", "V", "V", "V", "V", "V", "V", "V", "V", "V", "V", "V", "V", "V", "V", "V", "V", "V", "V", "V", "V", "V", "V", "V", "V", "V", "V", "V", "V", "V", "V", "V", "V", "V", "V", "V", "V", "V", "V", "V", "V", "V", "V", "V", "V", "V", "V", "V"], "positions_A": [[-10.949, 11.108, 24.306], [-9.003, 13.655, 21.323], [-8.742, 11.914, 19.221], [-9.076, 12.301, 25.93], [-10.847, 14.276, 19.41], [-9.073, 15.358, 25.901], [-10.951, 13.798, 23.192], [-9.043, 16.5, 22.272], [-7.171, 11.112, 24.35], [-5.297, 13.765, 21.418], [-5.497, 12.308, 19.231], [-5.28, 12.29, 25.947], [-7.242, 14.982, 19.648], [-5.312, 15.375, 25.937], [-7.198, 13.825, 23.303], [-5.28, 16.504, 22.32], [-3.418, 5.632, 24.269], [-1.623, 8.243, 21.293], [-1.992, 6.53, 19.268], [-1.553, 6.836, 25.896], [-3.593, 9.577, 19.766], [-1.532, 9.89, 25.886], [-3.414, 8.351, 23.268], [-1.545, 11.038, 22.264], [-3.418, 11.102, 24.3], [-1.534, 13.678, 21.351], [-1.323, 12.04, 19.205], [-1.522, 12.262, 25.902], [-3.35, 14.706, 19.61], [-1.521, 15.366, 25.933], [-3.407, 13.816, 23.302], [-1.567, 16.55, 22.323], [0.112, -0.078, 17.566], [0.532, 2.536, 17.611], [-2.07, 2.219, 17.412], [1.189, 5.08, 17.496], [-1.391, 4.718, 17.693], [-4.135, 4.355, 17.384], [-6.636, 3.694, 17.477], [-0.742, 7.296, 17.382], [-3.452, 6.749, 17.338], [-6.219, 6.192, 17.209], [-8.62, 5.703, 17.349], [-5.453, 8.662, 17.707], [-8.104, 8.328, 17.457], [-6.51, 9.849, 15.355], [-9.692, 6.915, 15.355], [-1.013, 1.048, 15.355], [2.17, 3.981, 15.355], [-0.434, 3.562, 15.355], [-3.038, 3.143, 15.355], [-5.642, 2.724, 15.355], [0.145, 6.077, 15.355], [-2.459, 5.658, 15.355], [-5.063, 5.239, 15.355], [-7.667, 4.82, 15.355], [-4.484, 7.753, 15.355], [-7.088, 7.334, 15.355], [-5.497, 8.801, 13.244], [-8.679, 5.867, 13.244], [0.0, 0.0, 13.244], [-8.101, 8.382, 13.244], [0.579, 2.515, 13.244], [-2.025, 2.096, 13.244], [-0.868, 7.125, 13.244], [1.157, 5.029, 13.244], [-1.447, 4.61, 13.244], [-4.05, 4.191, 13.244], [-6.654, 3.772, 13.244], [-3.472, 6.706, 13.244], [-6.076, 6.286, 13.244], [-4.484, 7.753, 11.122], [-7.667, 4.82, 11.122], [-6.51, 9.849, 11.122], [-7.088, 7.334, 11.122], [-9.692, 6.915, 11.122], [-1.013, 1.048, 11.122], [0.145, 6.077, 11.122], [2.17, 3.981, 11.122], [-0.434, 3.562, 11.122], [-3.038, 3.143, 11.122], [-5.642, 2.724, 11.122], [-2.459, 5.658, 11.122], [-5.063, 5.239, 11.122], [-3.472, 6.706, 8.97], [-6.654, 3.772, 8.97], [-5.497, 8.801, 8.97], [-6.076, 6.286, 8.97], [-8.679, 5.867, 8.97], [0.0, 0.0, 8.97], [1.157, 5.029, 8.97], [-8.101, 8.382, 8.97], [0.579, 2.515, 8.97], [-2.025, 2.096, 8.97], [-0.868, 7.125, 8.97], [-1.447, 4.61, 8.97], [-4.05, 4.191, 8.97], [-2.459, 5.658, 7.0], [-1.88, 8.172, 7.0], [-4.484, 7.753, 7.0], [-5.063, 5.239, 7.0], [-7.667, 4.82, 7.0], [-6.51, 9.849, 7.0], [2.17, 3.981, 7.0], [-7.088, 7.334, 7.0], [-9.692, 6.915, 7.0], [-1.013, 1.048, 7.0], [0.145, 6.077, 7.0], [-0.434, 3.562, 7.0], [-3.038, 3.143, 7.0]]}, "structure_after_dft": {"cell_A": [[3.761, 5.448, 0.0], [-11.283, 5.448, 0.0], [0.0, 0.0, 32.947]], "symbols": ["Zr", "Zr", "Se", "Se", "Se", "Se", "Se", "Se", "Zr", "Zr", "Se", "Se", "Se", "Se", "Se", "Se", "Zr", "Zr", "Se", "Se", "Se", "Se", "Se", "Se", "Zr", "Zr", "Se", "Se", "Se", "Se", "Se", "Se", "V", "V", "V", "V", "V", "V", "V", "V", "V", "V", "V", "V", "V", "V", "V", "V", "V", "V", "V", "V", "V", "V", "V", "V", "V", "V", "V", "V", "V", "V", "V", "V", "V", "V", "V", "V", "V", "V", "V", "V", "V", "V", "V", "V", "V", "V", "V", "V", "V", "V", "V", "V", "V", "V", "V", "V", "V", "V", "V", "V", "V", "V", "V", "V", "V", "V", "V", "V", "V", "V", "V", "V", "V", "V", "V", "V", "V", "V"], "positions_A": [[-10.977, 11.074, 24.282], [-9.056, 13.68, 21.269], [-8.759, 11.941, 19.159], [-9.093, 12.35, 25.8], [-10.864, 14.324, 19.342], [-9.101, 15.242, 25.787], [-10.981, 13.779, 23.14], [-9.062, 16.485, 22.209], [-7.204, 11.08, 24.296], [-5.327, 13.785, 21.361], [-5.531, 12.32, 19.149], [-5.312, 12.338, 25.802], [-7.259, 15.01, 19.576], [-5.332, 15.26, 25.813], [-7.224, 13.795, 23.218], [-5.327, 16.497, 22.243], [-3.439, 5.605, 24.242], [-1.629, 8.302, 21.23], [-2.003, 6.554, 19.25], [-1.578, 6.89, 25.78], [-3.628, 9.645, 19.671], [-1.561, 9.786, 25.768], [-3.422, 8.33, 23.2], [-1.56, 11.031, 22.186], [-3.446, 11.067, 24.255], [-1.526, 13.714, 21.308], [-1.332, 12.101, 19.171], [-1.554, 12.316, 25.771], [-3.38, 14.722, 19.55], [-1.552, 15.255, 25.802], [-3.434, 13.785, 23.216], [-1.592, 16.532, 22.234], [0.096, -0.076, 17.514], [0.534, 2.561, 17.512], [-2.069, 2.235, 17.323], [1.189, 5.077, 17.457], [-1.369, 4.756, 17.629], [-4.103, 4.338, 17.272], [-6.655, 3.651, 17.439], [-0.74, 7.267, 17.337], [-3.453, 6.774, 17.339], [-6.212, 6.133, 17.193], [-8.625, 5.704, 17.269], [-5.528, 8.649, 17.606], [-8.121, 8.346, 17.416], [-6.51, 9.849, 15.316], [-9.692, 6.915, 15.316], [-1.013, 1.048, 15.316], [2.17, 3.981, 15.316], [-0.434, 3.562, 15.316], [-3.038, 3.143, 15.316], [-5.642, 2.724, 15.316], [0.145, 6.077, 15.316], [-2.459, 5.658, 15.316], [-5.063, 5.239, 15.316], [-7.667, 4.82, 15.316], [-4.484, 7.753, 15.316], [-7.088, 7.334, 15.316], [-5.497, 8.801, 13.252], [-8.679, 5.867, 13.252], [0.0, 0.0, 13.252], [-8.101, 8.382, 13.252], [0.579, 2.515, 13.252], [-2.025, 2.096, 13.252], [-0.868, 7.125, 13.252], [1.157, 5.029, 13.252], [-1.447, 4.61, 13.252], [-4.05, 4.191, 13.252], [-6.654, 3.772, 13.252], [-3.472, 6.706, 13.252], [-6.076, 6.286, 13.252], [-4.484, 7.753, 11.176], [-7.667, 4.82, 11.176], [-6.51, 9.849, 11.176], [-7.088, 7.334, 11.176], [-9.692, 6.915, 11.176], [-1.013, 1.048, 11.176], [0.145, 6.077, 11.176], [2.17, 3.981, 11.176], [-0.434, 3.562, 11.176], [-3.038, 3.143, 11.176], [-5.642, 2.724, 11.176], [-2.459, 5.658, 11.176], [-5.063, 5.239, 11.176], [-3.472, 6.706, 9.084], [-6.654, 3.772, 9.084], [-5.497, 8.801, 9.084], [-6.076, 6.286, 9.084], [-8.679, 5.867, 9.084], [0.0, 0.0, 9.084], [1.157, 5.029, 9.084], [-8.101, 8.382, 9.084], [0.579, 2.515, 9.084], [-2.025, 2.096, 9.084], [-0.868, 7.125, 9.084], [-1.447, 4.61, 9.084], [-4.05, 4.191, 9.084], [-2.459, 5.658, 7.12], [-1.88, 8.172, 7.12], [-4.484, 7.753, 7.12], [-5.063, 5.239, 7.12], [-7.667, 4.82, 7.12], [-6.51, 9.849, 7.12], [2.17, 3.981, 7.12], [-7.088, 7.334, 7.12], [-9.692, 6.915, 7.12], [-1.013, 1.048, 7.12], [0.145, 6.077, 7.12], [-0.434, 3.562, 7.12], [-3.038, 3.143, 7.12]]}}], "notes_on_the_results": {"notes": ["in the second cell, the atoms of the sheet's lowest plane lie from 1.74 to 2.26 Å over the contact's top plane, and the barriers are means over places that differ by up to 0.11 eV", "in the slab's own method the sheet's conduction edge lies at −0.17 eV from the Fermi level, so with 0.1 eV of smearing electrons enter that band and hold the Fermi level there; the electron barrier uses HSE06's edge with its spin–orbit shift, which lies at +0.26 eV from that one", "a bond in the sheet has changed by over 10%, so the barriers only say where the free sheet's edges would lie"]}, "run_times": ["starting structure from the learned potential PET-MAD, 2 runs (97 to 110 atoms): 80 to 123 s each on 16 vCPUs (AMD EPYC, Intel Xeon).", "r²SCAN+rVV10 relaxation in our DFT code, 2 runs (97 to 110 atoms): 458 to 673 s each on 60 vCPUs (AMD EPYC).", "r²SCAN+rVV10 single point in our DFT code, 2 runs (97 to 110 atoms): 195 to 454 s each on 60 vCPUs (AMD EPYC).", "r²SCAN+rVV10 single points on the whole and its two parts in our DFT code, 2 runs (97 to 110 atoms): 270 to 342 s each on 60 vCPUs (AMD EPYC, Intel Xeon)."]}